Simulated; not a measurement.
{"formula": "RbSrSbS4", "space_group": "P2_1/m", "property": "effective masses", "method": {"name": "r²SCAN+rVV10 without spin–orbit coupling or phonons, as the bare bands' conductivity masses, averaged over each edge's carriers at 300 K", "program": "The DFT code and BoltzTraP2 26.3.1", "known_error": "In our tests against HSE06 with spin–orbit coupling, r²SCAN's mean masses were 8% off for the electrons of 12 semiconductors and 13% off for the holes of nine, which were mostly too light."}, "notes": ["A carrier's mass is the harmonic mean over directions.", "The distance to the next band is the least at one k-point, among the states within 0.1 eV of the edge.", "The remaining notes are on the crystal's structure and ground state.", "The gap in r²SCAN+rVV10 is typically 20 to 30% too narrow, by our tests."], "structure": {"cell": {"a": 7.032, "b": 6.941, "c": 8.934, "beta": 107.42}, "sites": [["Rb", "2e", 0.2338, 0.25, 0.4369], ["Sr", "2e", 0.266, 0.25, 0.9433], ["Sb", "2e", 0.7171, 0.25, 0.8154], ["S", "2e", 0.9155, 0.25, 0.0769], ["S", "2e", 0.9131, 0.25, 0.6474], ["S", "4f", 0.5021, 0.0111, 0.2263]], "relaxed_in": "r²SCAN+rVV10", "starting_structure": "a calculated one from the Alexandria database"}, "values": {"electron_mass_mₑ": 0.82, "electron_masses_by_direction_mₑ": {"along b": 0.46, "at 16° from c": 1.1, "at 16° from the normal to the bc plane": 1.6}, "electron_density_of_states_mass_mₑ": 0.85, "effective_density_of_conduction_states_at_300_K_per_cm3": 2e+19, "conduction_bottom_at": "Γ", "distance_to_the_next_conduction_band_eV": 0.12, "hole_mass_mₑ": 0.86, "hole_masses_by_direction_mₑ": {"along b": 0.3, "at 7° from a": 12, "at 7° from the normal to the ab plane": 28}, "hole_density_of_states_mass_mₑ": 2.8, "effective_density_of_valence_states_at_300_K_per_cm3": 1.2e+20, "valence_top_at": "Γ", "distance_to_the_next_valence_band_eV": 0.01}, "ground_state": {"method": "r²SCAN+rVV10", "program": "dft", "energy_above_hull_meV_per_atom": 14, "magnetic_order": "none"}, "run_times": {"this_property": ["r²SCAN+rVV10 single point with band energies, 6 runs (14 atoms, 24 k-points): from 11 s (bands at 42 k-points) to 50 s (bands at 320 k-points) on 16 vCPUs (Intel Xeon), summing to 2.7 min.", "BoltzTraP2, band interpolation and Boltzmann transport (14 atoms, 6 bands, 658 irreducible k-points): 16 s on 4 vCPUs (Intel Xeon).", "Together these used 44 vCPU-minutes."]}}